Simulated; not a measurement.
{"formula": "Hg4OF6", "space_group": "P6_3mc", "property": "electric field gradients and quadrupole couplings", "method": {"name": "r²SCAN", "program": "dft", "known_error": "These runs use's own PAW data, which differ from the ground state's."}, "notes": ["The gradients are for atoms at rest. Vzz is the tensor's principal value of largest size. A coupling is the size of eQVzz/h, for the isotope's tabulated quadrupole moment Q (Stone, IAEA, INDC(NDS)-0833, 2021). A site's number counts its element's sites in the structure's order.", "Spin–orbit coupling is left out, which can move the gradients at and beside Hg. In our tests it moved some heavy elements' by next to nothing, and Bi's in Bi₂Se₃ by over half.", "The remaining notes are on the crystal's structure and ground state.", "With spin–orbit coupling a gap in r²SCAN is usually too narrow, so it needn't be nearer the real one than the gap without."], "structure": {"cell": {"a": 7.768, "c": 6.041}, "sites": [["Hg", "2b", "1/3", "2/3", 0], ["Hg", "6c", 0.1823, 0.8177, 0.474], ["O", "2b", "1/3", "2/3", 0.349], ["F", "6c", 0.1269, 0.8731, 0.0764], ["F", "6c", 0.4613, 0.5387, 0.7495]], "relaxed_in": "r²SCAN", "starting_structure": "a measured one from the Crystallography Open Database"}, "values": {"sites": {"Hg1": {"Vzz_1e21_V_per_m2": -31.2, "asymmetry": 0.0, "Vzz_axis": "along c (towards a neighbouring O)", "isotope": "201Hg", "quadrupole_coupling_size_MHz": 292, "highest_NQR_line_MHz": 146}, "Hg2": {"Vzz_1e21_V_per_m2": -25.1, "asymmetry": 0.45, "Vzz_axis": "towards a neighbouring O", "isotope": "201Hg", "quadrupole_coupling_size_MHz": 235, "highest_NQR_line_MHz": 121}, "O": {"Vzz_1e21_V_per_m2": 1.97, "asymmetry": 0.0, "isotope": "17O", "quadrupole_coupling_size_MHz": 1.22, "highest_NQR_line_MHz": 0.365}, "F1": {"Vzz_1e21_V_per_m2": 8.46, "asymmetry": 0.77}, "F2": {"Vzz_1e21_V_per_m2": 3.3, "asymmetry": 0.11}}}, "ground_state": {"method": "r²SCAN", "program": "dft", "energy_above_hull_meV_per_atom": 0, "magnetic_order": "none"}, "notes_on_the_results": {"notes": ["We haven't compared a gradient at Hg1 and Hg2 with measurement, so the known error doesn't cover it.", "The remaining notes are on the crystal's structure and ground state.", "At its size, the gap in r²SCAN is typically 20 to 40% too narrow, by our tests, and can be under half the real one."]}, "run_times": {"this_property": ["r²SCAN single point with electric field gradients (22 atoms, 150 k-points): 35 s on 4 vCPUs (Intel Xeon)."]}}